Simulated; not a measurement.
{"formula": "Mn3In2F8", "space_group": "C2/m", "property": "electric field gradients and quadrupole couplings", "method": {"name": "r²SCAN+U+rVV10 (U = 1.7 eV on Mn)", "program": "dft", "known_error": "In our tests on 74 crystals, none a known magnet or with a U, 83 quadrupole couplings lay typically 10% from the measured ones, but small ones can be far off, and in four salts with nearly degenerate d orbitals Fe's Mössbauer splittings were mostly 1.6 to 3 times too large."}, "notes": ["The gradients are for atoms at rest. Vzz is the tensor's principal value of largest size. A coupling is the size of eQVzz/h, for the isotope's tabulated quadrupole moment Q (Stone, IAEA, INDC(NDS)-0833, 2021). A site's number counts its element's sites in the structure's order.", "Spin–orbit coupling is left out, which can move the gradients at and beside In. In our tests it moved some heavy elements' by next to nothing, and Bi's in Bi₂Se₃ by over half.", "The gradients are those of the magnetic state, whose order, uneven filling of the orbitals or slight distortion can give a site a gradient or an asymmetry that the structure's symmetry forbids. Where it makes a site's atoms differ, the largest is given. An NQR line leaves out the hyperfine field of that order, which would split it.", "The remaining notes are on the crystal's structure and ground state.", "In our tests on five chlorides and bromides, the gap in r²SCAN with a U was up to 1.5 eV too narrow. We have tested no fluoride, whose gap may be several eV too narrow.", "r²SCAN+U+rVV10 can choose the wrong magnetic order, or give one to a crystal that really has none."], "caution": "The crystal's structure or ground state is in some doubt; see the notes after the results.", "values": {"sites": {"Mn1": {"Vzz_1e21_V_per_m2": 2.98, "asymmetry": 0.12, "isotope": "55Mn", "quadrupole_coupling_size_MHz": 23.7, "highest_NQR_line_MHz": 7.1}, "Mn2": {"Vzz_1e21_V_per_m2": 2.05, "asymmetry": 0.22, "isotope": "55Mn", "quadrupole_coupling_size_MHz": 16.3, "highest_NQR_line_MHz": 4.85}, "In": {"Vzz_1e21_V_per_m2": -6.88, "asymmetry": 0.05, "Vzz_axis": "at 50° to its shortest bond (to F)", "isotope": "115In", "quadrupole_coupling_size_MHz": 128, "highest_NQR_line_MHz": 21.4}, "F1": {"Vzz_1e21_V_per_m2": -2.39, "asymmetry": 0.15}, "F2": {"Vzz_1e21_V_per_m2": -5.19, "asymmetry": 0.45}, "F3": {"Vzz_1e21_V_per_m2": -5.58, "asymmetry": 0.3}}}, "structure": {"cell": {"a": 13.932, "b": 6.368, "c": 5.527, "beta": 108.97}, "sites": [["Mn", "2a", 0, 0, 0], ["Mn", "4h", 0, 0.2587, 0.5], ["In", "4i", 0.3064, 0, 0.8455], ["F", "4i", 0.0775, 0, 0.3972], ["F", "4i", 0.4095, 0, 0.5707], ["F", "8j", 0.0812, 0.2463, 0.8957]], "relaxed_in": "r²SCAN+U+rVV10 (U = 1.7 eV on Mn)", "starting_structure": "a calculated one from the Alexandria database"}, "ground_state": {"method": "r²SCAN+U+rVV10", "program": "dft", "energy_above_hull_meV_per_atom": 88, "magnetic_order": "antiferromagnetic", "kind_of_order_is_decided_in_this_method": false}, "notes_on_the_results": {"notes": ["By Löwdin's projections, In's p orbital along the axis of Vzz holds 0.29 electrons, and the two across it 0.19 each on average. These counts move charge from anions to cations, so they compare only between sites with like neighbours, and to about 0.03 electron. In our tests an imbalance of under 0.2 electron followed the gradient poorly.", "The remaining notes are on the crystal's structure and ground state.", "The magnetic order is undecided, since the lowest states are too close to rank with confidence.", "The gap depends on the order: in r²SCAN+U+rVV10 and on the same k-points, another state, with a net moment of 15.0 μB per formula unit, has a gap that is 0.15 eV narrower."]}, "run_times": {"this_property": ["r²SCAN+U+rVV10 single point with electric field gradients (26 atoms, 120 k-points, spin-polarised): 42 s on 16 vCPUs (AMD EPYC).", "r²SCAN+U+rVV10 single point (26 atoms, 120 k-points, spin-polarised): 97 s on 16 vCPUs (AMD EPYC).", "Together these used 37 vCPU-minutes."]}}